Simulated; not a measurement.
{"formula": "Ca3TaO6", "space_group": "C2/m", "property": "relaxed structure and formation energy", "method": {"name": "r²SCAN", "program": "dft", "known_error": "On oxides and halides in our tests, it missed measured formation enthalpies by 0.07 eV per atom and volumes by 1% on average. Its competing phases and elements may have used one too. Put on one zero, their energies agreed within 0.13 meV per atom in nine of ten, but about one magnetic run in fifty ended in another state."}, "notes": ["A learned potential took the relaxation's first steps, and DFT finished it. No distortion of lower symmetry was looked for, except any that an order of spins or orbitals brings, so the crystal may be unstable against one.", "The values with spin–orbit coupling rest on a further run, with no atom moved and the spins started along c. All the others leave it out.", "The hull is built from a list of measured and predicted phases of these elements, in the same method. Most of those were relaxed by a learned potential and then loosely by DFT, which in a few left the potential's cell as it was.", "In our tests the cohesive energies of 22 transition metals missed by 0.4 eV per atom on average, and a compound carries its elements' errors in proportion.", "The states at the Fermi level are averaged over about 0.1 eV.", "A label such as Ca1 counts that element's sites, in the structure's order.", "The formation energy is relative to fcc Ca, bcc Ta and O₂ molecules.", "Our list of phases has no other structure of this formula, so none was compared.", "Without a U, r²SCAN can turn an insulating oxide or halide with moments into a metal.", "r²SCAN can give a metal moments that are too large, or that the real one lacks, and can choose the wrong order."], "values": {"formation_energy_eV_per_atom": -3.03, "energy_above_hull_meV_per_atom": 123, "cohesive_energy_eV_per_atom": 6.15, "band_gap_eV": 0.0, "states_at_fermi_level_per_eV_per_atom": 0.14, "unenhanced_sommerfeld_coefficient_mJ_per_K2_per_mol_of_atoms": 0.32, "density_g_per_cm3": 4.83, "volume_Å3_per_atom": 13.65, "magnetic_order": "ferromagnetic", "kind_of_order_is_decided_in_this_method": true, "net_moment_μB_per_formula_unit": 1.0, "formation_energy_with_spin_orbit_eV_per_atom": -3.029, "band_gap_with_spin_orbit_eV": 0.0, "states_at_fermi_level_with_spin_orbit_per_eV_per_atom": 0.14, "dimensions_of_bonding": 3, "is_polar": false, "nearest_neighbours_Å": {"Ta–O": 1.97, "Ca–O": 2.28}, "neighbours": {"Ca1": "6 O (4 at 2.28 and 2 at 2.42 Å) [CaO₆ octahedron, angles 85 to 95°]", "Ca2": "7 O (5 at 2.31 to 2.38 and 2 at 3.09 Å) [3 more O at 3.39 to 3.42 Å]", "Ta": "6 O (4 at 1.97 and 2 at 2.02 Å) [TaO₆ octahedron]", "O1": "1 Ta at 2.02 Å and 4 Ca (1 at 2.31, 1 at 2.42 and 2 at 3.09 Å)", "O2": "1 Ta at 1.97 Å and 3 Ca (1 at 2.28, 1 at 2.35 and 1 at 2.38 Å)"}, "shortest_distances_of_other_pairs_Å": {"Ca–Ta": 3.29, "Ca–Ca": 3.34}, "lowest_mixture_of_other_formulas": [{"formula": "Ca4Ta2O9", "space_group": "P2_1/c", "share_of_atoms": 0.75, "formation_energy_eV_per_atom": -3.342, "structure_is_from": "the Materials Project"}, {"formula": "CaO2", "space_group": "C2/c", "share_of_atoms": 0.15, "formation_energy_eV_per_atom": -2.161, "structure_is_from": "OQMD"}, {"formula": "CaO", "space_group": "Fm-3m", "share_of_atoms": 0.1, "formation_energy_eV_per_atom": -3.219, "structure_is_from": "the Materials Project"}], "energy_above_that_mixture_meV_per_atom": 123}, "structure": {"cell": {"a": 9.939, "b": 5.806, "c": 5.674, "beta": 123.5}, "sites": [["Ca", "2a", 0, 0, 0], ["Ca", "4i", 0.2475, 0, 0.7039], ["Ta", "2d", 0, 0.5, 0.5], ["O", "4i", 0.2776, 0, 0.1375], ["O", "8j", 0.0756, 0.2638, 0.3489]], "relaxed_in": "r²SCAN", "before_relaxation": {"source": "a calculated one from the Alexandria database", "space_group": "C2/m", "cell": {"a": 10.015, "b": 5.878, "c": 5.721, "beta": 123.58}, "sites": [["Ca", "2a", 0, 0, 0], ["Ca", "4i", 0.2478, 0, 0.7054], ["Ta", "2d", 0, 0.5, 0.5], ["O", "4i", 0.2788, 0, 0.1383], ["O", "8j", 0.0762, 0.2638, 0.3488]]}}, "notes_on_the_results": {"notes": ["It has no gap, as the valence and conduction bands overlap, by at least 0.22 eV.", "With spin–orbit coupling it has no gap, as the valence and conduction bands, of both spins together, overlap by at least 0.22 eV. Without it there is none, as they overlap by at least 0.22 eV. The two overlaps come from different k-points, so a change in them needn't all be the coupling's."]}, "run_times": {"relaxation_and_ground_state": ["The learned potential PET-MAD, first guess at the structure, which DFT may not use (10 atoms): 24 s on 4 vCPUs (AMD EPYC).", "r²SCAN single point, 8 runs (10 atoms): from 10 s (5×5×5 k-mesh, light settings) to 18 s (180 k-points, spin-polarised, light settings) on 4 vCPUs (AMD EPYC), summing to 1.9 min.", "r²SCAN single point, 13 runs (spin-polarised): from 8 s (20 atoms, 72 k-points, light settings) to 32 s (10 atoms, 750 k-points) on 16 vCPUs, summing to 3.7 min.", "r²SCAN relaxation, 2 runs (spin-polarised): 34 s (10 atoms, 300 k-points, 6 steps) and 40 s (20 atoms, 375 k-points, 4 steps) on 16 vCPUs.", "r²SCAN single point (10 atoms, 5×5×5 k-mesh, spin-polarised, light settings): 43 s on 4 vCPUs (AMD EPYC).", "r²SCAN single point (20 atoms, 72 k-points, spin-polarised, light settings): 10 s on 16 vCPUs (AMD EPYC).", "r²SCAN single point with band energies, 4 runs (10 atoms, 750 k-points, spin-polarised): from 17 s (bands at 14 k-points) to 44 s (bands at 418 k-points) on 16 vCPUs, summing to 2.0 min.", "r²SCAN single point with density of states (10 atoms, 5×5×5 k-mesh, 10×10×10 k-mesh for the density of states, spin-polarised): 18 s on 16 vCPUs (AMD EPYC).", "r²SCAN+SOC single point with density of states (10 atoms, 5×5×5 k-mesh, 10×10×10 k-mesh for the density of states): 97 s on 16 vCPUs (AMD EPYC).", "r²SCAN+SOC single point with band energies (10 atoms, 5×5×5 k-mesh, bands at 18 k-points): 39 s on 16 vCPUs (AMD EPYC).", "Together these used 2.8 vCPU-hours."]}}